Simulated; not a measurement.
{"fragment": "AlCpCl", "formula": "AlC5H5Cl", "abbreviations": {"Cp": "cyclopentadienyl, C5H5"}, "face": "CoAl(110)", "about": "Part of a network of reactions for the thermal atomic layer deposition of CoAl on itself. The slab was cut from the crystal at rev-vdW-DF2's lattice (a = 2.839 Å), and is 6.2 Å thick, with its lowest 50% of atoms held and Al and Co outermost. It's the face that NiAl and RhAl have lowest in rev-vdW-DF2, and its surface energy is 5% above that of CoAl's own lowest, (210), at the middle of the film's range of chemical potentials. In rev-vdW-DF2's tests of this slab with Cl, CO and an adatom, a finer k-mesh than the energies' moved an energy of adsorption by up to 0.02 eV (0.8%), a wider cell (where the site was the same) by 0.006 eV (0.3%), and more held layers by 0.04 eV (1.9%), where the percentages are of those energies' mean size. The clean slab has no moment in rev-vdW-DF2, but r²SCAN+rVV10 has a magnetic state that is 41 meV an atom lower, which isn't used.", "method": "Plane-wave PAW DFT. rev-vdW-DF2 made the structures and vibrations, from starts that learned potentials proposed, and r²SCAN+rVV10, optB88-vdW and RPBE are single points on those structures. optB88-vdW is close kin to rev-vdW-DF2, so their agreement shows little, and RPBE has no dispersion, so it binds large fragments too weakly. A star marks what is adsorbed. Each fragment is alone in its cell on a clean face, where a film that grows is crowded and rough. Energies are electronic, with no zero-point energy unless they say so. The slab is Al32Co32, with its lowest 32 atoms held, in a cell of 0.91 nm² by 22.5 Å, with a dipole correction. Its k-mesh is 2×2 shifted for structures and 3×3 shifted for energies, which are extrapolated from a Gaussian smearing of 0.2 eV. Each energy had a search for lower electronic states. rev-vdW-DF2's also tested for a magnet, and the other methods have spin only where it found one. Free molecules and solids were relaxed in rev-vdW-DF2 too, in cells and meshes of their own, and each method has one cutoff for them and the slab. Atoms count as bonded within 1.22 times the sum of their covalent radii plus 0.1 Å, and hollows of different stacking aren't told apart. Wavenumbers are with the slab held still, so by the reduced mass the stretch of a bond to one of its atoms is too low, by up to about half where that atom is much the lighter.", "search": "The learned potential PET-MAD relaxed 112 starts, which were made by docking it at random sites. It then tried 96 changes to the lowest. Another learned potential relaxed 144 more starts. DFT relaxed 3 of the proposed structures.", "known_errors": ["Against 9 binding energies of H, O and small molecules on Ru, Rh and Ir, derived from measurements, the mean absolute error was 0.33 eV (29% of the mean size) in rev-vdW-DF2, 0.49 (43%) in r²SCAN+rVV10, 0.33 (29%) in optB88-vdW and 0.29 (25%) in RPBE. In rev-vdW-DF2, all of them were too strong. RPBE's error is mostly that of NH₃ and two alkanes, which it binds too weakly or not at all. In rev-vdW-DF2, 7 differences between them of over 0.2 eV (0.61 on average) were 25% off, and 100% had the right sign. So rev-vdW-DF2 missed our pass mark (0.2 eV and 25%, with differences under 50% off and 85% right in sign). Trends between faces are barely tested. No measured case had a halogen, a precursor or a large ligand, or was on Mo or a compound.", "In all 26 whole reactions that were checked against tabulated enthalpies (of metal halides, carbonyls and RuO₄), all four methods put the way from the gaseous precursor to the film too far uphill, by a mean 1.6 to 1.9 eV a molecule (47% to 57% of the mean size). Their spread doesn't show this error, and how it's shared among the steps is unknown.", "A random 75 early fragments were searched again, about three times as hard and from another seed. In rev-vdW-DF2 that found a state over 0.1 eV lower (3% of a mean formation energy) in 6 of them, by at most 0.8 eV. The larger ones among them had had about 50 to 65 starts on PET-MAD, where later ones have 112."], "first_starts_that_became_something_else_on_PET-MAD": {"Al(Cp)* + Cl*": 33, "Al(cyclo[CCHCHCHCH])Cl* + H*": 2, "AlCl* + (Cp)*": 1, "Al([CH]1[CH][CH]2[CH][CH]12)* + Cl*": 1, "others": 1}, "formation_energy_eV": {"reaction": "Al(solid) + 5 CH4(g) + HCl(g) → AlCpCl* + 8 H2(g)", "rev-vdW-DF2": 1.84, "r²SCAN+rVV10": 2.1, "optB88-vdW": 1.88, "RPBE": 4.01, "range": "2.17 eV, 88% of their mean size (0.26 eV without RPBE)", "signs": "agree"}, "in_rev-vdW-DF2": {"bonded": "Al to 2 Al and 2 Co; C to 1 Co (×2); C to 1 Al; C to 1 Al and 1 Co (×2)", "bonds_to_the_slab_Å": {"Al1–Co(s)": [2.42, 2.42], "Al1–Al(s)": [2.54, 2.89], "C2–Co(s)": [2.08], "C4–Al(s)": [2.28], "C6–Co(s)": [2.08], "C8–Co(s)": [2.08], "C8–Al(s)": [2.49], "C10–Co(s)": [2.09], "C10–Al(s)": [2.48]}, "own_bonds_Å": {"Al1–C4": 2.18, "C2–C4": 1.52, "C4–C6": 1.52, "C6–C8": 1.45, "C2–C10": 1.45, "C8–C10": 1.5, "Al1–Cl12": 2.14}, "bader_charge_e": -0.38, "bader_charges_e": {"Al1": 1.83, "C2": -0.19, "C4": -0.7, "C6": -0.2, "C8": -0.25, "C10": -0.25, "Cl12": -0.83}, "work_function_eV": {"clean": 5.0, "with_it": 4.81}, "d_band_centre_of_the_bonded_atoms_when_clean_eV": -0.72, "largest_move_of_a_slab_atom_Å": 0.15, "wavenumbers_cm-1": "45 72 122 136 161 194 223 249 294 346 385 510 549 559 723 733 836 839 842 907 914 942 955 970 1026 1032 1143 1205 1245 1287 1314 2878 3028 3034 3041 3046", "poses_and_their_eV_above_it_on_the_structures_mesh": [["Al to 2 Al and 2 Co; C to 1 Co (×2); C to 1 Al; C to 1 Al and 1 Co (×2)", 0.0], ["Al to 2 Al and 2 Co; C to 1 Co (×2); C to 1 Al and 1 Co", 0.6]], "structure_Å": "Al1 0.00 0.00 1.74; C2 3.17 -0.78 1.88; H3 3.52 0.12 2.39; C4 1.75 -1.24 2.15; H5 1.50 -1.06 3.22; C6 1.79 -2.73 1.88; H7 1.06 -3.36 2.38; C8 3.17 -3.16 1.82; H9 3.51 -4.07 2.32; C10 4.04 -1.94 1.82; H11 5.01 -1.96 2.32; Cl12 -0.77 0.54 3.66; Al(s) -1.86 1.32 -0.04; Al(s) 1.43 -1.01 -0.09; Co(s) 0.60 1.33 -0.20; Co(s) -1.05 -1.00 -0.20; Co(s) 3.89 -1.03 -0.05; Co(s) 2.27 -3.32 -0.06; Al(s) 4.76 -3.36 -0.08"}, "notes_on_the_results": {"doubts": ["It has a ring that lies on the slab, and holds its Al by only one carbon, so it's well on the way to splitting."]}, "run_times": ["a search for a fragment's poses with the learned potential PET-MAD (76 atoms): 711 s on 16 vCPUs (AMD EPYC).", "relaxations with a learned potential, and not DFT (76 atoms): 20 s on one shared H100.", "rev-vdW-DF2 relaxation of a slab, 4 runs (64 to 76 atoms): 17 to 152 s each on 16 vCPUs (AMD EPYC).", "rev-vdW-DF2 single point on a slab, with a search for lower electronic states, 3 runs (64 to 76 atoms): 11 to 427 s each on 16 vCPUs (AMD EPYC).", "r²SCAN+rVV10 single point on a slab, with a search for lower electronic states, 2 runs (64 to 76 atoms): 62 to 107 s each on 16 vCPUs (AMD EPYC).", "optB88-vdW single point on a slab, with a search for lower electronic states, 2 runs (64 to 76 atoms): 23 to 41 s each on 16 vCPUs (AMD EPYC).", "RPBE single point on a slab, with a search for lower electronic states, 2 runs (64 to 76 atoms): 15 to 43 s each on 16 vCPUs (AMD EPYC).", "rev-vdW-DF2 force constants of an adsorbate by finite differences in the DFT code, 2 runs (76 atoms): 337 to 551 s each on 16 vCPUs (AMD EPYC)."]}